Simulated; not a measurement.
{"material": "amorphous SiO₂/largely crystalline HfO₂ with an oxide layer of 75% W and 25% Yb", "family": "dipole layers between amorphous silica and largely crystalline hafnia", "design": {"dopant": "W", "codopant": "Yb", "share": 25}, "added_cations_1e14_per_cm2": {"W": 5.44, "Yb": 1.81}, "method": "Learned potentials made this structure. NEP89 quenched the two films, and PET-MAD relaxed them, and then, with every mass set to 25 u, melted the middle of the stack at 5000 K, held it at 3200 K for 4.5 ps, cooled it to 1400 K in 9 ps and then to 100 K, and relaxed it. r²SCAN in VASP at 420 eV (PAW, Γ point, dipole correction) then relaxed it for up to 12 steps, towards 0.12 eV/Å. Atoms tagged 0 stayed where the potentials put them, and those tagged 2 moved as one body. A threshold shift is the vacuum step of a blank, which is the same stack with a layer of HfO₂, less this stack's. The learned potential is poor for open 4f shells, so it melted Lu in place of Yb, and only the DFT relaxation tells the two apart. There Yb is trivalent, with its 4f electrons held in the core, so their levels are left out of the gap. Our DFT code has no PAW file of Eu, Gd or Yb with 4f in the core, so VASP calculated these cells. The undoped ones are our DFT code's.", "check_against_measurements": "This method missed its check: for six elements, differences between mean shifts were 0.32 V off, where 0.25 was allowed and predicting no change gives 0.44. That supports a large change's direction, and not its size. The other quantities are unchecked. No measured shift was compared for W. No measured shift was compared for Yb.", "limits": "There is no silicon channel, gate metal or fixed charge, and the layer was put at the interface by hand. The potentials have no explicit long-range electrostatics. PET-MAD's energies favour large dipoles more than r²SCAN's do, so it probably exaggerates differences between layers. The slab's free faces can set its gap. The melt's height is fixed by an assumed volume for each oxide, which the added thickness mostly repeats.", "note": "This is one small glass. Its step scatters from glass to glass by 0.6 to 1.2 V, depending on the layer, so only the mean of many is a prediction. A state's shares are of its weight inside VASP's PAW spheres, and another division would give other shares.", "zero_of_the_shifts": "The blank only adds HfO₂ to HfO₂, which should shift nothing, yet its vacuum step lies 0.26 ± 0.05 V from that of the stack with no layer, for an unknown cause. So the zero of these shifts is unsure by about that much, and those from the blank were mostly more negative than the measured ones. This layer's mean shift is negative from the blank and positive from the stack with no layer, so the calculation doesn't show which way it moves a threshold.", "threshold_shift_of_all_cells_V": {"mean": -0.183, "standard_error": 0.09, "cells": 126, "mean_from_the_stack_with_no_layer": 0.083}, "r2SCAN": {"vacuum_step_hafnia_less_silica_eV": -2.656, "slab_gap_eV": 2.895, "highest_filled_state_shares": {"Si": 0.01, "O": 0.99, "Hf": 0.0, "W": 0.0, "Yb": 0.0}, "lowest_empty_state_shares": {"Si": 0.0, "O": 0.2, "Hf": 0.02, "W": 0.74, "Yb": 0.04}, "threshold_shift_V": 0.724, "largest_force_left_eV_per_angstrom": 0.09, "dopants": {"W": {"effective_coordination_number": 4.77, "oxygen_bond_angstrom": 1.861, "share_of_its_oxygens_on_Si": 0.12, "share_of_its_oxygens_on_Hf": 0.36}, "Yb": {"effective_coordination_number": 7.54, "oxygen_bond_angstrom": 2.306, "share_of_its_oxygens_on_Si": 0.0, "share_of_its_oxygens_on_Hf": 0.56}}, "Si_O_Si_bridges": 46, "oxygens_on_one_Si": 4, "O_O_bonds": 0}, "structure_from_the_learned_potentials": {"cell_angstrom": [10.5, 10.5, 30.0], "elements": "Si O O O O Si Si O O O Si O Si O O Si Si O Si Si O O O O O O O Si O O Si O O O O O O O Si O Si Si O O Si O Si O O O O Si O O O O Si O O O Si O O Si O O Si O O Si Si Si O Hf Hf O O O O O O O O Hf O Hf O O O O O Hf O Hf O Hf O O O O O Hf Hf O O Hf Hf O O O O O Hf Hf O O O O Hf Hf O O O O Hf Hf O O O O Hf Hf O O Hf Hf O Hf Hf O O O Hf O O O O O O O O W O W O O Yb O O W Yb W O O W O W O O O O O O", "tags": "00000101101101110010101010110010110000110110010101101101111000011010010022122212111111222121212112212111221211122211112212211211122222211221221111111111111111111111111111111", "positions_angstrom": [[2.89, 8.423, 5.615], [7.888, 6.806, 5.963], [8.286, 2.009, 6.941], [9.665, 8.575, 5.467], [4.387, 8.602, 5.039], [1.098, 0.9, 14.573], [6.776, 9.222, 8.496], [1.584, 1.825, 10.252], [0.163, 4.507, 12.797], [8.072, 8.752, 7.632], [0.678, 9.492, 12.07], [9.847, 5.475, 10.566], [1.938, 3.24, 6.682], [7.378, 0.112, 9.049], [0.199, 0.384, 15.796], [8.641, 6.187, 9.696], [1.843, 8.073, 8.156], [3.144, 2.26, 6.202], [8.428, 8.575, 11.487], [1.388, 6.0, 6.157], [6.444, 1.976, 10.332], [4.971, 0.527, 5.45], [2.181, 8.837, 12.044], [1.742, 9.541, 5.258], [7.02, 5.984, 10.148], [8.966, 5.626, 8.151], [8.823, 7.795, 10.07], [10.327, 3.626, 14.104], [0.643, 9.047, 7.615], [0.4, 2.81, 6.378], [0.11, 1.152, 10.013], [2.182, 4.626, 5.919], [4.411, 7.152, 11.201], [0.955, 2.492, 14.301], [7.006, 9.18, 5.204], [5.868, 2.868, 5.894], [1.496, 6.551, 7.688], [10.315, 5.756, 5.859], [2.759, 7.566, 11.177], [6.056, 8.339, 9.614], [8.16, 8.385, 6.038], [7.696, 0.901, 10.43], [6.809, 3.572, 15.417], [10.125, 0.452, 5.987], [8.85, 5.644, 6.528], [1.812, 4.252, 10.711], [0.329, 9.528, 6.077], [2.329, 8.015, 9.669], [4.987, 1.571, 7.953], [9.145, 1.686, 10.579], [1.696, 6.451, 11.705], [9.874, 1.693, 6.959], [0.334, 10.168, 10.62], [7.9, 10.115, 11.431], [2.157, 7.042, 5.179], [7.066, 7.761, 11.995], [6.062, 7.228, 10.793], [4.094, 3.104, 9.798], [9.84, 8.546, 12.339], [5.635, 9.435, 7.369], [4.702, 1.822, 6.361], [6.578, 3.609, 8.255], [3.113, 8.473, 7.232], [0.714, 5.185, 11.427], [0.741, 0.115, 13.22], [1.97, 3.516, 8.267], [2.441, 3.137, 9.758], [10.328, 1.296, 8.444], [8.047, 4.34, 6.064], [5.534, 2.593, 9.122], [7.188, 3.207, 6.786], [5.518, 9.542, 5.756], [3.5, 2.103, 23.133], [10.499, 0.633, 24.526], [0.006, 9.844, 17.463], [6.996, 2.102, 23.137], [5.245, 4.59, 24.903], [5.251, 7.031, 24.954], [3.402, 8.66, 19.373], [5.252, 9.84, 24.899], [10.476, 3.297, 19.548], [1.861, 0.715, 20.512], [5.266, 8.724, 21.278], [3.477, 10.023, 20.884], [8.856, 0.82, 21.025], [10.492, 4.875, 20.839], [10.497, 4.631, 22.946], [10.494, 7.354, 23.14], [0.005, 9.882, 22.942], [0.307, 8.767, 19.244], [1.752, 9.837, 24.897], [5.16, 7.522, 19.382], [3.497, 4.631, 22.947], [3.484, 4.75, 20.864], [10.498, 2.105, 23.14], [7.194, 5.02, 20.922], [3.539, 3.36, 19.229], [3.498, 7.352, 23.143], [8.746, 4.59, 24.901], [8.684, 8.861, 21.219], [7.002, 7.35, 23.134], [1.69, 2.297, 19.216], [1.742, 7.394, 19.743], [4.956, 0.838, 20.701], [1.752, 1.778, 24.949], [3.5, 0.632, 24.524], [5.451, 2.39, 19.505], [8.744, 7.035, 24.961], [6.757, 8.375, 16.211], [2.486, 1.305, 17.6], [8.724, 3.47, 21.334], [3.504, 9.877, 22.942], [6.998, 5.884, 24.53], [8.746, 3.22, 23.428], [5.436, 6.044, 20.732], [5.022, 1.446, 17.787], [0.458, 5.938, 18.972], [7.893, 2.294, 17.338], [6.997, 0.635, 24.528], [8.747, 8.47, 23.425], [5.229, 3.533, 21.267], [1.745, 4.587, 24.902], [8.752, 9.843, 24.894], [8.852, 6.002, 20.86], [8.769, 2.213, 19.596], [1.747, 8.468, 23.425], [9.053, 4.593, 17.658], [10.328, 0.843, 18.846], [6.273, 9.175, 19.018], [5.246, 1.783, 24.956], [5.247, 3.222, 23.428], [5.251, 8.468, 23.427], [1.742, 7.029, 24.955], [6.998, 9.88, 22.945], [10.493, 5.883, 24.531], [7.016, 10.003, 20.757], [3.34, 6.062, 19.276], [1.749, 3.22, 23.426], [3.495, 5.882, 24.533], [1.705, 6.037, 21.224], [8.746, 1.783, 24.955], [6.999, 4.628, 22.946], [10.411, 10.009, 20.797], [7.199, 3.654, 19.372], [6.734, 1.618, 12.923], [4.402, 9.808, 16.549], [1.707, 8.744, 21.351], [1.762, 8.836, 16.989], [2.692, 0.716, 14.966], [4.444, 7.076, 17.297], [3.612, 3.207, 15.994], [7.876, 7.361, 17.116], [3.354, 7.904, 14.744], [7.282, 1.898, 14.508], [5.478, 1.377, 15.334], [7.852, 0.399, 15.236], [3.504, 4.889, 17.4], [1.866, 3.467, 21.201], [1.408, 3.919, 17.594], [3.828, 1.482, 16.251], [6.673, 10.454, 17.176], [0.335, 5.348, 17.084], [8.625, 9.253, 17.562], [5.615, 4.32, 17.711], [7.323, 4.034, 17.115], [9.723, 7.022, 16.817], [3.402, 8.321, 16.392], [1.868, 6.234, 16.633], [7.443, 5.825, 16.213], [7.074, 1.027, 19.331], [8.902, 2.835, 14.092], [10.405, 4.648, 15.39], [7.105, 6.785, 18.652]]}, "structure_after_r2SCAN": {"cell_angstrom": [10.5, 10.5, 30.0], "elements": "Si O O O O Si Si O O O Si O Si O O Si Si O Si Si O O O O O O O Si O O Si O O O O O O O Si O Si Si O O Si O Si O O O O Si O O O O Si O O O Si O O Si O O Si O O Si Si Si O Hf Hf O O O O O O O O Hf O Hf O O O O O Hf O Hf O Hf O O O O O Hf Hf O O Hf Hf O O O O O Hf Hf O O O O Hf Hf O O O O Hf Hf O O O O Hf Hf O O Hf Hf O Hf Hf O O O Hf O O O O O O O O W O W O O Yb O O W Yb W O O W O W O O O O O O", "tags": "00000101101101110010101010110010110000110110010101101101111000011010010022122212111111222121212112212111221211122211112212211211122222211221221111111111111111111111111111111", "positions_angstrom": [[2.89, 8.423, 5.615], [7.888, 6.806, 5.963], [8.286, 2.009, 6.941], [9.665, 8.575, 5.467], [4.387, 8.602, 5.039], [1.363, 1.093, 14.499], [6.776, 9.222, 8.496], [1.541, 1.96, 10.307], [0.277, 4.638, 12.761], [8.072, 8.752, 7.632], [0.772, 9.598, 12.07], [9.936, 5.54, 10.536], [1.938, 3.24, 6.682], [7.377, 0.116, 9.05], [0.494, 0.627, 15.767], [8.698, 6.224, 9.692], [1.843, 8.073, 8.156], [3.144, 2.26, 6.202], [8.512, 8.626, 11.498], [1.388, 6.0, 6.157], [6.432, 1.971, 10.338], [4.971, 0.527, 5.45], [2.272, 8.938, 12.009], [1.742, 9.541, 5.258], [7.09, 6.018, 10.189], [8.966, 5.626, 8.151], [8.899, 7.832, 10.089], [10.604, 3.816, 14.112], [0.643, 9.047, 7.615], [0.4, 2.81, 6.378], [0.111, 1.225, 10.012], [2.182, 4.626, 5.919], [4.477, 7.205, 11.233], [1.238, 2.68, 14.215], [7.006, 9.18, 5.204], [5.868, 2.868, 5.894], [1.496, 6.551, 7.688], [10.315, 5.756, 5.859], [2.837, 7.642, 11.17], [6.093, 8.343, 9.631], [8.16, 8.385, 6.038], [7.707, 0.924, 10.419], [7.012, 3.906, 15.285], [10.125, 0.452, 5.987], [8.85, 5.644, 6.528], [1.923, 4.4, 10.656], [0.329, 9.528, 6.077], [2.363, 8.022, 9.661], [4.987, 1.571, 7.953], [9.139, 1.739, 10.565], [1.772, 6.553, 11.739], [9.874, 1.693, 6.959], [0.384, 10.252, 10.628], [7.947, 10.15, 11.425], [2.157, 7.042, 5.179], [7.149, 7.808, 12.016], [6.132, 7.262, 10.828], [4.11, 3.118, 9.796], [9.926, 8.66, 12.367], [5.635, 9.435, 7.369], [4.702, 1.822, 6.361], [6.578, 3.609, 8.255], [3.113, 8.473, 7.232], [0.811, 5.299, 11.384], [0.927, 0.242, 13.211], [1.97, 3.516, 8.267], [2.464, 3.201, 9.757], [10.328, 1.296, 8.444], [8.047, 4.34, 6.064], [5.538, 2.595, 9.116], [7.188, 3.207, 6.786], [5.518, 9.542, 5.756], [3.764, 2.447, 23.051], [10.763, 0.976, 24.444], [0.267, 10.139, 17.434], [7.259, 2.446, 23.056], [5.508, 4.934, 24.821], [5.514, 7.375, 24.872], [3.673, 8.966, 19.326], [5.515, 10.183, 24.818], [10.731, 3.605, 19.527], [2.152, 1.041, 20.426], [5.526, 9.035, 21.217], [3.741, 10.337, 20.814], [9.126, 1.155, 20.943], [10.743, 5.217, 20.769], [10.76, 4.974, 22.864], [10.758, 7.698, 23.059], [0.268, 10.225, 22.86], [0.556, 9.09, 19.219], [2.016, 10.18, 24.815], [5.422, 7.831, 19.325], [3.761, 4.975, 22.866], [3.753, 5.079, 20.796], [10.761, 2.449, 23.058], [7.448, 5.319, 20.838], [3.824, 3.676, 19.188], [3.761, 7.695, 23.062], [9.009, 4.934, 24.82], [8.955, 9.205, 21.164], [7.266, 7.693, 23.053], [1.95, 2.656, 19.172], [2.001, 7.713, 19.682], [5.252, 1.13, 20.664], [2.015, 2.122, 24.868], [3.764, 0.976, 24.443], [5.713, 2.678, 19.476], [9.007, 7.378, 24.879], [6.967, 8.669, 16.187], [2.717, 1.612, 17.558], [8.961, 3.794, 21.261], [3.767, 10.22, 22.861], [7.262, 6.228, 24.448], [9.01, 3.564, 23.346], [5.691, 6.344, 20.657], [5.256, 1.76, 17.778], [0.709, 6.26, 18.944], [8.11, 2.625, 17.222], [7.26, 0.978, 24.447], [9.011, 8.814, 23.344], [5.494, 3.852, 21.212], [2.009, 4.93, 24.82], [9.015, 10.187, 24.812], [9.097, 6.31, 20.8], [9.02, 2.538, 19.513], [2.011, 8.811, 23.344], [9.348, 4.869, 17.588], [10.578, 1.158, 18.78], [6.536, 9.479, 18.976], [5.509, 2.127, 24.874], [5.51, 3.566, 23.346], [5.514, 8.812, 23.345], [2.005, 7.372, 24.874], [7.262, 10.224, 22.863], [10.757, 6.226, 24.45], [7.279, 10.324, 20.686], [3.59, 6.373, 19.229], [2.012, 3.564, 23.344], [3.758, 6.226, 24.451], [1.962, 6.368, 21.17], [9.009, 2.126, 24.873], [7.262, 4.971, 22.865], [10.675, 10.354, 20.731], [7.428, 3.953, 19.304], [7.105, 1.819, 12.91], [4.632, 10.102, 16.57], [1.987, 9.077, 21.285], [2.009, 9.118, 17.028], [2.967, 0.948, 14.9], [4.718, 7.361, 17.263], [3.851, 3.476, 15.941], [8.148, 7.709, 17.078], [3.576, 8.219, 14.707], [7.541, 2.125, 14.534], [5.768, 1.624, 15.357], [8.124, 0.618, 15.275], [3.757, 5.18, 17.349], [2.134, 3.8, 21.134], [1.707, 4.238, 17.615], [4.049, 1.746, 16.229], [6.876, 10.768, 17.128], [0.586, 5.659, 17.039], [8.883, 9.528, 17.522], [5.873, 4.687, 17.6], [7.558, 4.382, 16.962], [10.03, 7.32, 16.766], [3.638, 8.593, 16.375], [2.158, 6.552, 16.618], [7.78, 6.152, 16.122], [7.345, 1.336, 19.266], [9.19, 3.038, 14.237], [10.782, 4.891, 15.35], [7.36, 7.086, 18.598]]}, "run_times": ["melt and quench of 2 cells with the learned potential PET-MAD, 64 runs (173 atoms): 2,274 to 6,916 s each on 4 vCPUs (AMD EPYC, Intel Xeon).", "r²SCAN relaxation in VASP, 128 runs (173 atoms): 1,358 to 14,206 s each on 16 vCPUs (AMD EPYC, Intel Xeon).", "HSE06 single point in VASP, 4 runs (173 atoms): 2,264 to 3,886 s each on 16 vCPUs (AMD EPYC, Intel Xeon)."]}